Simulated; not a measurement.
{"formula": "Na5Er4Si4O16F", "space_group": "I-4", "property": "electric field gradients and quadrupole couplings", "method": {"name": "r²SCAN", "program": "our DFT code", "known_error": "In our tests on 74 crystals, 83 quadrupole couplings of various elements lay typically 10% from the measured ones, and within 25% four times in five, though small ones can be far off."}, "notes": ["The gradients are for atoms at rest. Vzz is the tensor's principal value of largest size. A coupling is the size of eQVzz/h, for the isotope's tabulated quadrupole moment Q (Stone, IAEA, INDC(NDS)-0833, 2021). A site's number counts its element's sites in the structure's order.", "Any hyperfine field from the 4f moments of Er is left out.", "The remaining notes are on the crystal's structure and ground state.", "Er is calculated as trivalent, with its 4f electrons held in the core, so their moment and levels are left out. Its PAW file is pslibrary's, regenerated with an added f projector that was set by agreement with VASP.", "The gap in r²SCAN is usually too narrow, but the 4f levels that are left out, above all Pr's and Tb's, can really lie inside a wide gap, and make the real one narrower still."], "structure": {"cell": {"a": 11.449, "c": 5.369}, "sites": [["Na", "2a", 0, 0, 0], ["Na", "8g", 0.0893, 0.3948, 0.4911], ["Er", "8g", 0.1151, 0.8185, 0.4755], ["Si", "8g", 0.1043, 0.2469, 0.9884], ["O", "8g", 0.0331, 0.2057, 0.7409], ["O", "8g", 0.0489, 0.1852, 0.2339], ["O", "8g", 0.1107, 0.3882, 0.016], ["O", "8g", 0.2038, 0.7623, 0.0709], ["F", "2b", 0, 0, 0.5]], "relaxed_in": "r²SCAN", "starting_structure": "a calculated one from the Materials Project"}, "values": {"sites": {"Na1": {"Vzz_1e21_V_per_m2": -0.11, "asymmetry": 0.0, "Vzz_axis": "along c (towards a neighbouring F)", "isotope": "23Na", "quadrupole_coupling_size_MHz": 0.277, "highest_NQR_line_MHz": 0.139}, "Na2": {"Vzz_1e21_V_per_m2": -1.3, "asymmetry": 0.39, "Vzz_axis": "towards a neighbouring O", "isotope": "23Na", "quadrupole_coupling_size_MHz": 3.26, "highest_NQR_line_MHz": 1.67}, "Er": {"Vzz_1e21_V_per_m2": null}, "Si": {"Vzz_1e21_V_per_m2": 1.33, "asymmetry": 0.29}, "O1": {"Vzz_1e21_V_per_m2": 3.85, "asymmetry": 0.3, "isotope": "17O", "quadrupole_coupling_size_MHz": 2.38, "highest_NQR_line_MHz": 0.702}, "O2": {"Vzz_1e21_V_per_m2": 4.11, "asymmetry": 0.41, "isotope": "17O", "quadrupole_coupling_size_MHz": 2.54, "highest_NQR_line_MHz": 0.739}, "O3": {"Vzz_1e21_V_per_m2": 3.33, "asymmetry": 0.64, "isotope": "17O", "quadrupole_coupling_size_MHz": 2.06, "highest_NQR_line_MHz": 0.579}, "O4": {"Vzz_1e21_V_per_m2": 3.32, "asymmetry": 0.76, "isotope": "17O", "quadrupole_coupling_size_MHz": 2.05, "highest_NQR_line_MHz": 0.566}, "F": {"Vzz_1e21_V_per_m2": -4.48, "asymmetry": 0.0}}}, "ground_state": {"method": "r²SCAN", "program": "our DFT code", "energy_above_hull_meV_per_atom": 3, "magnetic_order_without_4f_moments": "none"}, "notes_on_the_results": {"notes": ["In 10²¹ V/m², Vzz comes out as −12.8 (asymmetry 0.40) at Er. That isn't given as a value, since the 4f electrons are frozen as a round shell, which leaves out their own gradient."]}, "run_times": {"this_property": ["Our DFT code, r²SCAN single point with electric field gradients (30 atoms, 160 k-points): 16 s on 16 vCPUs (AMD EPYC)."]}}